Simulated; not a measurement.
{"formula": "GdMnO3", "space_group": "Pnma", "property": "sound speeds, the Debye temperature, and rough estimates of the thermal conductivity", "method": {"name": "Christoffel's equation for sound, starting from the crystal as relaxed in RPBE", "program": "dft", "run_in": "RPBE", "by_quantity": ["Debye temperature, longitudinal speed of sound, transverse speed of sound: RPBE, from the elastic constants"], "in_general": "The elastic constants, from strained cells in the ground state's own method, give the speeds and the Debye temperature. Cahill's model gives the conductivity of a glass, and Slack's formula a rough one for the crystal, with no scattering calculated and the anharmonicity guessed from Poisson's ratio. In our test on 51 measured crystals, with r²SCAN's elastic constants, Slack's was typically off by a factor of 2.6, either way. The ground state's own program gives the stresses. Our own scripts fit the elastic constants to them, and apply the published formulas."}, "values": {"longitudinal_sound_speed_of_a_polycrystal_in_km/s": 5.31, "shear_sound_speed_of_a_polycrystal_in_km/s": 2.88, "Debye_mean_of_the_sound_speeds_in_km/s": 3.19, "highest_sound_speed_in_any_direction_in_km/s": 5.98, "lowest_sound_speed_in_any_direction_in_km/s": 2.22, "acoustic_impedance_of_a_polycrystal_in_MRayl": 37.4, "Debye_temperature_from_the_elastic_constants_in_K": 412, "least_lattice_thermal_conductivity_at_300_K_by_Cahill's_model_in_W/(m_K)": 1.02, "lattice_thermal_conductivity_at_300_K_by_Slack's_formula_in_W/(m_K)": 4.0}, "structure": {"cell": {"a": 6.025, "b": 7.506, "c": 5.429}, "sites": [["Gd", "4c", 0.0834, 0.25, 0.4842], ["Mn", "4a", 0, 0, 0], ["O", "4c", 0.4636, 0.25, 0.6094], ["O", "8d", 0.1689, 0.5518, 0.7069]], "relaxed_in": "RPBE", "starting_structure": "a measured one from the Crystallography Open Database"}, "notes_on_the_results": {"notes": ["Sound, from the elastic constants by the DFT code's RPBE: in a polycrystal 5.31 km/s lengthwise and 2.88 in shear, from a bulk modulus of 120 GPa, a shear modulus of 58.4 GPa and a density of 7.04 g/cm³. Its acoustic impedance is 37.4 MRayl.", "The three waves' speeds in km/s are 4.42, 3.25 and 2.81 along a; 5.97, 3.25 and 3.11 along b; 5.49, 3.11 and 2.81 along c. Over all directions they range from 2.22 to 5.98.", "Debye temperature: 412 K, from a mean speed of 3.19 km/s, which is over the single crystal's directions and weights the slowest waves most.", "Cahill's model gives 1.02 W/(m K) at 300 K for the conductivity that its lattice would have as a glass, which is roughly the least that it could have.", "Slack's formula gives 4 W/(m K) at 300 K, for 20 atoms in the primitive cell and a Grüneisen parameter of 1.72, which is only guessed from Poisson's ratio, 0.29. No scattering of phonons was calculated."]}, "run_times": {"this_calculation": ["RPBE relaxation in a fixed cell for the elastic constants, 7 runs (20 atoms, 960 k-points, spin-polarised, 5 steps): 5.9 to 11 min each on 16 vCPUs, summing to 54 min."]}}